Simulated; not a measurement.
{"formula": "MgCd3Se4", "space_group": "P-43m", "property": "point defect", "of": {"defect": "Se vacancy"}, "method": {"name": "r²SCAN+rVV10 supercell at one k-point, searched from several starting structures in PBEsol, corrected for its size, and set against HSE06's band edges", "program": "VASP 6.6.1, with our DFT code for the band edges and the permittivity, and pydefect 0.10.1 for the correction", "known_error": "Seven anion vacancies' levels were 0.6 eV from measured ones on average; formation energies were 0.5 eV off for Schottky and Frenkel pairs, nearly all in halides, and a like calculation of neutral oxygen vacancies was 0.8 eV off."}, "notes": ["Charges from +2 to −2 were calculated, in a supercell of 48 atoms whose images lie 10.5 Å apart. There, at one mean-value k-point, away from Γ, VASP relaxed 13 defect structures with PBEsol, and then, with r²SCAN+rVV10, the best at each charge that the defect held. A relaxation stops, often at its first step in the second functional, once it is predicted to gain under 4 meV more in the first or 8 meV in the second, and that gain is counted. One that runs out of steps may have up to 50 meV left. The size correction (after Kumagai and Oba) uses a static permittivity of 8.8.", "The remaining notes are on the crystal's structure and ground state.", "The gap in r²SCAN+rVV10 is typically 20 to 30% too narrow, by our tests."], "structure": {"cell": {"a": 6.057}, "sites": [["Mg", "1a", 0, 0, 0], ["Cd", "3c", 0, 0.5, 0.5], ["Se", "4e", 0.2446, 0.2446, 0.2446]], "relaxed_in": "r²SCAN+rVV10", "starting_structure": "a calculated one from the Open Quantum Materials Database"}, "values": {"host_band_gap_eV": 2.04, "stable_charges": [2, 0], "transition_levels": [{"charges": "+2/0", "above_valence_band_eV": 1.1, "below_conduction_band_eV": 0.93}], "formation_energy_with_fermi_level_at_valence_band_top_eV": {"+2": -0.49, "+1": 1.12, "0": 1.72, "-1": 4.17, "-2": 6.72}, "formation_energy_with_fermi_level_in_mid_gap_eV": 1.55, "growth_for_these_energies": {"favours_the_defect": "most", "chemical_potentials_from_elements_at_0_K_eV": {"Se": -1.45}, "in_equilibrium_with": ["the phases into which the crystal would decompose, in its place", "elemental Cd", "solid MgSe from the Materials Project"]}, "opposite_growth": {"chemical_potentials_from_elements_at_0_K_eV": {"Se": -0.07}, "in_equilibrium_with": ["the phases into which the crystal would decompose, in its place", "solid CdSe from the Materials Project", "solid MgSe₂ from the Materials Project"], "adds_to_formation_energy_eV": 1.39}}, "ground_state": {"method": "r²SCAN+rVV10", "program": "our DFT code", "energy_above_hull_meV_per_atom": 8, "magnetic_order": "none"}, "notes_on_the_results": {"notes": ["Aligned by the mean electrostatic potential, HSE06's valence-band top lies 0.28 eV below r²SCAN+rVV10's, and its conduction-band bottom 0.21 eV above r²SCAN+rVV10's, whose gap is 1.54 eV with the supercell's settings. Unless it is said below, a deep level stays put while those edges move, so its depth changes by that edge's shift.", "The level (+2/0) takes more than one electron at once (negative U), and there the charge +1 lies 0.51 eV higher. No negative state was found to be stable in the gap (though the crossing (0/−1) lies only 0.41 eV inside the conduction band).", "At a charge of +2, its nearest Mg (at first 2.57 Å away) moves about 0.65 Å outwards, and its 3 nearest Cd (at first 2.64 Å away) move about 0.65 Å outwards. At a charge of 0, its nearest Mg (at first 2.57 Å away) moves about 0.5 Å outwards, and its 3 nearest Cd (at first 2.64 Å away) move about 0.65 Å inwards.", "These energies put the crystal 8 meV per atom above its competing phases of other formulas, which is within the functional's error, so it is taken as level with them, which narrows the chemical potentials' range or fixes them.", "With the Fermi level less than 0.24 eV above the valence-band top its energy is below zero, so it would form until it had pushed the Fermi level back."]}, "run_times": {"this_property": ["Our DFT code, r²SCAN single point, 2 runs (8 atoms): 5 s (54 k-points) and 8 s (256 k-points) on 4 vCPUs.", "Our DFT code, r²SCAN single point with band energies, 3 runs (8 atoms): from 3 s (54 k-points, bands at 2 k-points) to 10 s (5×5×5 k-mesh, bands at 4 k-points) on 4 vCPUs, summing to 23 s.", "Our DFT code, HSE06 single point (8 atoms, 54 k-points): 14 s on 16 vCPUs (AMD EPYC).", "Our DFT code, r²SCAN DFPT Γ-point phonons, permittivity and Born charges with their ground state (8 atoms, 5×5×5 k-mesh, further k-points of its own for the field's response): 40 s on 16 vCPUs (AMD EPYC).", "pydefect, finite-size charge corrections, 14 runs: 2 to 4 s each on 4 vCPUs, summing to 36 s.", "Its runs, timed or not, include those on the perfect crystal, and any on an element, but not those behind its hull of competing phases."]}}